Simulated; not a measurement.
{"formula": "YSiS3", "space_group": "P2_1/c", "property": "relaxed structure and formation energy", "method": {"name": "r²SCAN", "program": "dft", "known_error": "On compounds other than oxides and halides in our tests, it missed measured formation enthalpies by 0.06 eV per atom and volumes by 1.6% on average. Its competing phases and elements may have used any of our builds. Put on one zero, their energies agreed within 0.13 meV per atom in nine of ten, but about one magnetic run in fifty ended in another state."}, "notes": ["A learned potential took the relaxation's first steps, and DFT finished it. No distortion of lower symmetry was looked for, except any that an order of spins or orbitals brings, so the crystal may be unstable against one.", "The hull is built from a list of measured and predicted phases of these elements, in the same method. Most of those were relaxed by a learned potential and then loosely by DFT, which in a few left the potential's cell as it was.", "In our tests the cohesive energies of 22 transition metals missed by 0.4 eV per atom on average, and a compound carries its elements' errors in proportion.", "A label such as S1 counts that element's sites, in the structure's order.", "The formation energy is relative to hcp Y (ferromagnetic in r²SCAN, unlike the real metal; the moments lower that metal by about 40 meV per Y atom), diamond Si and orthorhombic S₈.", "Our list of phases has no other structure of this formula, so none was compared.", "The gap in r²SCAN is typically 20 to 30% too narrow, by our tests."], "values": {"formation_energy_eV_per_atom": -1.52, "energy_above_hull_meV_per_atom": 32, "cohesive_energy_eV_per_atom": 5.05, "band_gap_eV": 2.44, "gap_is_direct": false, "least_direct_gap_eV": 2.69, "density_g_per_cm3": 3.31, "volume_Å3_per_atom": 21.37, "magnetic_order": "none", "dimensions_of_bonding": 3, "is_polar": false, "nearest_neighbours_Å": {"Si–S": 2.11, "Y–S": 2.75}, "neighbours": {"Y": "8 S at 2.75 to 3.22 Å", "Si": "3 S (2 at 2.11 and 1 at 2.13 Å) and 1 Si at 2.25 Å [SiS₃, with angles of 110, 114 and 118°]", "S1": "1 Si at 2.13 Å and 3 Y (1 at 2.81, 1 at 2.88 and 1 at 3.22 Å)", "S2": "1 Si at 2.11 Å and 3 Y (1 at 2.90, 1 at 2.99 and 1 at 3.21 Å)", "S3": "1 Si at 2.11 Å and 2 Y at 2.75 and 2.83 Å"}, "shortest_distances_of_other_pairs_Å": {"Y–Si": 3.5}, "lowest_mixture_of_other_formulas": [{"formula": "Y4Si3S12", "space_group": "P2_1/c", "share_of_atoms": 0.95, "formation_energy_eV_per_atom": -1.633, "structure_is_by_analogy": true}, {"formula": "Si", "share_of_atoms": 0.05}], "energy_above_that_mixture_meV_per_atom": 32}, "structure": {"cell": {"a": 6.489, "b": 7.182, "c": 10.977, "beta": 123.32}, "sites": [["Y", "4e", 0.2095, 0.1255, 0.2532], ["Si", "4e", 0.148, 0.6059, 0.067], ["S", "4e", 0.0684, 0.1767, 0.9247], ["S", "4e", 0.2817, 0.6901, 0.9382], ["S", "4e", 0.4164, 0.0221, 0.765]], "relaxed_in": "r²SCAN", "before_relaxation": {"source": "a calculated one from the Alexandria database", "space_group": "P2_1/c", "cell": {"a": 6.523, "b": 7.215, "c": 10.976, "beta": 123.36}, "sites": [["Y", "4e", 0.21, 0.1261, 0.2526], ["Si", "4e", 0.1488, 0.6053, 0.0675], ["S", "4e", 0.0679, 0.1765, 0.925], ["S", "4e", 0.2815, 0.6897, 0.9373], ["S", "4e", 0.4182, 0.0224, 0.767]]}}, "notes_on_the_results": {"notes": ["Through its 8 S, Y shares edges with 4 Y and 2 Si, and corners with 6 Y and 4 Si. Through its 3 S, Si shares edges with 2 Y, and corners with 4 Y.", "No moments survive from a start with parallel spins.", "The band gap is indirect, from Γ to a point near k = (0.43, 0, −0.43). The least direct gap lies at a point near k = (0.18, 0, −0.24). Here k is in the reciprocal axes of the conventional cell."]}, "run_times": {"relaxation_and_ground_state": ["The learned potential PET-MAD, first guess at the structure, which DFT may not use (20 atoms): 17 s on 4 vCPUs (AMD EPYC).", "r²SCAN single point (20 atoms, 24 k-points, spin-polarised): 31 s on 4 vCPUs (AMD EPYC).", "r²SCAN single point (20 atoms, 96 k-points): 8 s on 16 vCPUs (AMD EPYC).", "r²SCAN relaxation (20 atoms, 24 k-points, 6 steps): 11 s on 16 vCPUs (AMD EPYC).", "r²SCAN single point with band energies, 3 runs (20 atoms, 24 k-points): from 11 s (bands at 30 k-points) to 13 s (bands at 78 k-points) on 16 vCPUs (AMD EPYC), summing to 36 s.", "Together these used 18 vCPU-minutes."]}}